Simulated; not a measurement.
{"formula": "Sr2Ge3O8", "space_group": "C2/m", "property": "electronic permittivity and Born charges", "method": {"name": "HSE06 perturbation theory, with the ions held, on the structure from r²SCAN", "program": "dft", "known_error": "In our tests of HSE06 on 19 crystals without moments, the electronic permittivity was typically 2% from the measured one, and at worst 35% too low."}, "notes": ["The indices and the reflectance, at normal incidence, hold well below the gap and above the vibrations, and the polarisability is by Clausius and Mossotti's relation. A single permittivity is a mean over directions, and the single index and the reflectance follow from the mean electronic permittivity. The principal indices are listed lowest first, and the birefringence is their spread.", "Tensors have x along a and y in the plane of a and b, and a Born tensor is that of the atom at its site's listed position, with a row for each direction of the field. An element's sites are numbered in the structure's order.", "The structure's stability wasn't tested in HSE06.", "The remaining notes are on the crystal's structure and ground state.", "The gap in r²SCAN is typically 20 to 30% too narrow, by our tests."], "values": {"electronic_permittivity": 3.28, "refractive_index": 1.81, "principal_refractive_indices": [1.763, 1.827, 1.84], "birefringence": 0.077, "reflectance_below_the_gap": 0.083, "electronic_polarisability_Å3_per_formula_unit": 16.9, "electronic_permittivity_tensor": [[3.12, 0, -0.04], [0, 3.39, 0], [-0.04, 0, 3.33]], "born_charges_e": [{"site": "Sr", "mean": 2.55, "tensor": [[3.07, 0, 0.32], [0, 2.17, 0], [0.38, 0, 2.4]]}, {"site": "Ge1", "mean": 3.77, "tensor": [[3.21, 0, -1.02], [0, 3.68, 0], [-1.05, 0, 4.4]]}, {"site": "Ge2", "mean": 3.69, "tensor": [[2.67, 0, -0.1], [0, 4.67, 0], [-0.15, 0, 3.73]]}, {"site": "O1", "mean": -2.14, "tensor": [[-1.78, 0, -0.01], [0, -2.24, 0], [0.07, 0, -2.41]]}, {"site": "O2", "mean": -1.99, "tensor": [[-2.02, 0, 0.31], [0, -2.48, 0], [0.28, 0, -1.48]]}, {"site": "O3", "mean": -1.99, "tensor": [[-1.77, -0.33, -0.01], [-0.37, -1.98, 0.1], [-0.02, 0.06, -2.22]]}]}, "structure": {"cell": {"a": 11.768, "b": 5.973, "c": 4.969, "beta": 109.83}, "sites": [["Sr", "4i", 0.2778, 0, 0.8312], ["Ge", "2a", 0, 0, 0], ["Ge", "4h", 0, 0.2639, 0.5], ["O", "4i", 0.0936, 0, 0.3969], ["O", "4i", 0.3983, 0, 0.5256], ["O", "8j", 0.0904, 0.218, 0.8828]], "relaxed_in": "r²SCAN", "starting_structure": "a calculated one from the Alexandria database"}, "ground_state": {"method": "r²SCAN", "program": "dft", "energy_above_hull_meV_per_atom": 51, "magnetic_order": "none"}, "run_times": {"this_property": ["HSE06 single point (13 atoms, 16 k-points): 14 s on 16 vCPUs (Intel Xeon).", "HSE06 DFPT permittivity and Born charges with their ground state, 2 runs (13 atoms): 4.6 min (16 k-points) and 12 min (60 k-points) on 16 vCPUs (AMD EPYC).", "Together these used 4.4 vCPU-hours."]}}